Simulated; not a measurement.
{"formula": "Rb2NpO3", "space_group": "Cmc2_1", "property": "band gap", "method": {"name": "HSE06, without phonons or spin–orbit coupling", "program": "dft", "known_error": "We have no test on such magnets, and in our tests on four magnetic dioxides of actinides HSE06 missed the measured gap by 0.3 eV on average."}, "notes": ["The least direct gap is taken within one spin.", "Spin–orbit coupling, which is left out, splits a partly filled f shell, and may change this gap markedly.", "Coordinates of k are in the reciprocal axes of the conventional cell.", "The remaining notes are on the crystal's structure and ground state.", "A partly filled 5f shell has several states in r²SCAN, and a calculation can end in one that is up to 0.1 eV per atom above the lowest, with another gap and another ranking of the magnetic orders.", "The ground state's moments on neptunium are the spins alone, without the orbital moments that spin–orbit coupling brings. The real moments on neptunium, and their order, may be quite different, or they may vanish.", "r²SCAN puts the filled 5f levels of neptunium too high and the empty ones too low, so the real gap may be much wider than r²SCAN's, as it was by 1.5 to 2 eV in our tests of three dioxides.", "r²SCAN can choose the wrong magnetic order, or give one to a crystal that really has none."], "caution": "The crystal's structure or ground state is in some doubt; see the notes after the results.", "structure": {"cell": {"a": 11.124, "b": 7.278, "c": 6.413}, "sites": [["Rb", "8b", 0.1621, 0.1356, 0], ["Np", "4a", 0, 0.409, 0.4573], ["O", "4a", 0, 0.1397, 0.3746], ["O", "8b", 0.1248, 0.4771, 0.7209]], "relaxed_in": "r²SCAN", "starting_structure": "a calculated one from the Alexandria database"}, "values": {"band_gap_eV": 2.62, "gap_type": "between opposite spins", "valence_top_at": "zone-boundary point k = (0.5, 0.5, 0)", "conduction_bottom_at": "Γ", "least_direct_gap_eV": 3.06, "least_direct_gap_at": "zone-boundary point k = (0.5, 0.5, 0)", "band_gap_with_spin_orbit_eV": null}, "ground_state": {"method": "r²SCAN", "program": "dft", "energy_above_hull_meV_per_atom": 10, "band_gap_eV": 0.85, "band_gap_with_spin_orbit_eV": 0.81, "magnetic_order": "ferromagnetic", "kind_of_order_is_decided_in_this_method": false}, "notes_on_the_results": {"notes": ["The valence top is in the majority spin, and the conduction bottom in the other.", "HSE06 with spin–orbit coupling isn't set up here for magnets. The change that the coupling makes in r²SCAN would leave a gap of 2.57 eV, but what it does to this partly filled shell there needn't hold in HSE06.", "The remaining notes are on the crystal's structure and ground state.", "The magnetic order is undecided, since the lowest states are too close to rank with confidence.", "A distortion to a lower symmetry strains the crystal by up to 0.6% and shifts atoms by up to 0.04 Å, which is averaged out in the structure that is given."]}, "run_times": {"this_property": ["HSE06 single point with band energies, 2 runs (12 atoms, 36 k-points, bands at 11 k-points, spin-polarised): 8.4 to 9.8 min each on 16 vCPUs (Intel Xeon).", "PBEsol+U single point, 2 runs (12 atoms, 12 k-points, spin-polarised): 14 to 38 s each on 4 vCPUs (Intel Xeon).", "PBEsol+U search for the lowest filling of the orbitals (12 atoms, 12 k-points, spin-polarised, light settings): 54 s on 4 vCPUs (Intel Xeon).", "Together these used 5.0 vCPU-hours."]}}